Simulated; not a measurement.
{"material": "amorphous Zr₅₄Ta₂₄Ti₂₂ oxide", "nominal_atomic_percent": {"O": 67.95, "Ta": 7.69, "Ti": 7.05, "Zr": 17.31}, "how_its_cells_were_made": "The learned potential PET-MAD-S 1.6 cooled 6 melts of about 102 atoms (starting temperature 3500 to 4400 K) at 78 to 97 K/ps, with its pressure corrected to DFT's, to 45% of their starting temperature, and then to 300 K in a few ps. VASP, in r²SCAN+rVV10 without spin, then relaxed each glass's atoms and volume at 0 K. Springs kept the hot anions from pairing. So fast a quench leaves more disorder than a real glass has, and the composition may really crystallise or unmix.", "cell": "Number 4 of 6. One cell's values scatter about the glass's.", "atoms_in_the_cell": {"O": 70, "Ta": 8, "Ti": 7, "Zr": 18}, "structure": {"method": "A learned potential's quench, last relaxed in r²SCAN+rVV10 by our DFT code.", "cubic_cell_side_angstrom": 10.876, "positions_angstrom": {"O": [[10.31, 8.26, 9.31], [5.54, 2.07, 10.49], [8.68, 6.75, 10.43], [0.47, 2.59, 10.56], [6.66, 0.25, 7.26], [0.43, 7.03, 1.23], [0.94, 0.85, 1.43], [6.28, 8.17, 5.21], [5.0, 2.09, 7.95], [2.09, 8.83, 1.97], [8.73, 9.39, 0.58], [8.59, 0.29, 5.28], [8.09, 5.25, 7.15], [9.19, 6.72, 2.68], [1.98, 9.44, 4.71], [1.74, 2.26, 8.27], [9.8, 2.95, 8.38], [6.5, 0.67, 1.67], [3.04, 8.24, 7.11], [2.45, 9.93, 10.38], [10.58, 0.53, 7.05], [4.48, 10.45, 8.26], [0.43, 8.44, 6.68], [0.34, 3.1, 5.77], [4.92, 10.48, 0.08], [10.29, 4.76, 10.37], [2.25, 4.43, 0.04], [7.18, 10.34, 9.82], [5.93, 10.81, 4.63], [2.98, 4.81, 8.31], [9.08, 8.45, 4.97], [1.85, 5.0, 2.67], [3.19, 0.86, 5.73], [10.63, 9.7, 2.65], [1.93, 5.94, 5.93], [8.98, 1.05, 2.62], [3.03, 1.83, 0.13], [8.88, 9.8, 7.84], [5.4, 2.77, 5.05], [5.56, 2.75, 2.26], [1.73, 10.46, 8.08], [9.76, 5.0, 4.89], [6.62, 6.34, 2.21], [0.1, 3.21, 3.04], [0.65, 0.9, 4.46], [0.07, 5.1, 7.67], [3.14, 2.38, 2.6], [3.87, 7.99, 9.85], [5.4, 4.86, 7.46], [8.7, 1.88, 0.36], [4.54, 6.35, 5.74], [6.89, 5.77, 4.69], [7.44, 2.05, 8.82], [6.51, 7.92, 10.75], [4.62, 5.07, 3.32], [7.66, 9.33, 2.96], [8.71, 2.62, 6.1], [1.38, 6.43, 9.53], [3.34, 6.9, 1.11], [3.19, 7.32, 3.84], [5.22, 5.12, 10.31], [6.97, 7.68, 8.04], [8.06, 3.08, 3.63], [0.67, 7.08, 4.0], [2.92, 3.8, 5.18], [10.62, 10.84, 9.89], [3.57, 10.76, 2.11], [5.09, 8.61, 2.09], [7.65, 4.41, 9.75], [7.81, 4.19, 1.4]], "Ta": [[7.55, 2.31, 1.96], [9.57, 4.3, 6.71], [10.64, 6.67, 10.47], [10.78, 9.63, 7.98], [5.85, 0.61, 9.17], [3.6, 8.95, 0.84], [4.49, 1.37, 1.27], [7.44, 9.66, 4.73]], "Ti": [[4.33, 3.42, 3.75], [2.01, 6.89, 2.5], [9.05, 3.26, 10.0], [9.99, 8.09, 3.5], [1.96, 7.92, 5.62], [3.49, 5.06, 6.48], [3.21, 9.25, 8.59]], "Zr": [[1.55, 0.89, 9.9], [6.93, 5.94, 0.28], [8.1, 8.52, 9.39], [8.55, 1.01, 7.35], [1.09, 4.06, 9.1], [1.66, 10.59, 3.1], [5.9, 3.63, 8.94], [5.24, 6.97, 3.69], [1.5, 3.09, 1.49], [9.74, 1.91, 4.36], [8.11, 5.2, 3.31], [5.11, 1.08, 6.05], [6.73, 9.54, 1.13], [6.47, 6.42, 6.6], [1.45, 1.41, 6.39], [0.97, 4.72, 4.48], [9.92, 0.04, 1.03], [3.34, 5.95, 10.12]]}}, "density": {"method": "The volume that VASP's r²SCAN+rVV10 gave after the learned potential's quench.", "known_error": "It was 4% from the measured density (root mean square) in 45 oxide glasses and dense films.", "g_per_cm3": 5.87}, "thermal_conductivity": {"method": "Calculated by the harmonic theory of Allen and Feldman, in r²SCAN+rVV10 without spin, by our plane-wave PAW DFT code. That relaxed the cell's atoms again at its volume, to 0.003 eV/Å, and found its force constants by perturbation theory, at 500 eV and Γ. They were interpolated to 4×4×4 wavevectors, with the long-ranged forces of the Born charges. A mode's diffusivity sums its couplings to the others by the heat flux, and we gave that sum's delta function a Gaussian's standard deviation of 1.1 meV, which is four spacings of the lower half of the modes. The modes have Bose–Einstein statistics, and the structure is frozen at every temperature. Anharmonicity, the long free paths of sound waves, any electrons' heat and a film's interfaces are left out.", "known_error": "It usually reads low, and it failed its check on films. For about 55 bulk oxide glasses at room temperature, it gave a median 0.8 of the measured value, and 0.65 to 1.1 for eight in ten. About a quarter of those were measured as diffusivities, which we multiplied by our own heat capacities. For 19 oxide and nitride films the median was 0.8 too, but that range was 0.5 to 1.6, and it predicted the changes between one laboratory's films no better than assuming none. In–Zn and In–Ga–Zn oxides read 0.45 to 0.75, and no oxide of Hf or Zr could be checked. Other temperatures are nearly unchecked, and the cold values can be much lower still, as Si₃N₄'s was at 100 K.", "at_300_k_w_per_m_k": 0.959, "along_x_y_and_z_at_300_k_w_per_m_k": [0.963, 0.974, 0.939], "by_temperature_w_per_m_k": {"100 K": 0.454, "150 K": 0.647, "200 K": 0.787, "250 K": 0.887, "300 K": 0.959, "400 K": 1.05, "500 K": 1.1, "600 K": 1.13}}, "dielectric_response": {"method": "Perturbation theory in r²SCAN+rVV10 by our DFT code, on a shifted 2×2×2 mesh, with the ions' part from the harmonic modes at Γ. One soft mode can dominate that part in a cell.", "known_error": "These weren't themselves checked against measurements. In 356 oxide cells both constants were a median 2% above those of a method in VASP, whose static constant erred by about 25% against measured oxides. That one was 1.6 to 1.8 times too high for five of nine films with much La or Zr, and only 0.4 to 0.6 of the four highest measured constants, those of Nb₂O₅, SrTa₂O₆, LaLuO₃ and a bismuth borate.", "electronic_dielectric_constant": 4.75, "static_dielectric_constant": 22.9, "mean_born_charges_e": {"O": -2.56, "Ta": 5.9, "Ti": 5.03, "Zr": 5.39}}, "run_times": ["r²SCAN+rVV10 relaxation, perturbation theory with a field and Allen–Feldman sums in our DFT code (103 atoms): 586 s on 16 vCPUs (AMD EPYC)."]}